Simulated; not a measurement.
{"fragment": "CO2", "formula": "CO2", "covered_by": "CO*, 6 in the cell, or 5.7 a nm²", "face": "δ-Ni₂Si(100)", "about": "Part of a network of reactions for the thermal atomic layer deposition of Ni2Si on itself. The slab was cut from the crystal at rev-vdW-DF2's lattice (a = 5.016, b = 3.715, c = 7.040 Å), and is 6.9 Å thick, with its lowest 44% of atoms held and Ni outermost. In rev-vdW-DF2 it had the lowest surface energy, by only 1 to 3%, of 57 endings of 9 low-index faces that aren't polar, each in its smallest cell, at chemical potentials midway between those of the film's equilibria with its two neighbouring solids. In rev-vdW-DF2's tests of this slab with Cl, CO and an adatom, a finer k-mesh than the energies' moved an energy of adsorption by up to 0.007 eV (0.5%), a wider cell (where the site was the same) by 0.009 eV (0.7%), and more held layers by 0.07 eV (5.0%), where the percentages are of those energies' mean size. The film is taken to be this form of the crystal, though it may grow in another, or be amorphous.", "method": "Plane-wave PAW DFT in our DFT code. rev-vdW-DF2 made the structures and vibrations, from starts that learned potentials proposed, and r²SCAN+rVV10, optB88-vdW and RPBE are single points on those structures. optB88-vdW is close kin to rev-vdW-DF2, so their agreement shows little. RPBE has no dispersion, so it binds large fragments too weakly, to the slab and to each other. A star marks what is adsorbed. Energies are electronic, with no zero-point energy unless they say so. PET-MAD ran with D3 dispersion. The slab is Ni48Si24, with its lowest 32 atoms held, in a cell of 1.05 nm² by 25 Å, with a dipole correction. Its k-mesh is 2×2 shifted for structures and 3×3 for energies, which are extrapolated from a Gaussian smearing of 0.2 eV. Each energy had a search for lower electronic states. rev-vdW-DF2's also tested for a magnet, and the other methods have spin only where it found one. In a bond or a structure the slab's atoms are marked (s) and the layer's (l), and z is from the slab's highest atom under the layer alone. Atoms count as bonded within 1.22 times the sum of their covalent radii plus 0.1 Å, and hollows of different stacking aren't told apart. Wavenumbers are with the slab held still, so by the reduced mass the stretch of a bond to one of its atoms is too low, by up to about half where that atom is much the lighter. The layer is held still too, so the stretch of a heavy atom's bond to one of its light atoms can be several times too low. The layer's copies are spectators, and whatever the equation names is added to them. Every structure has that same count, which stay whole on the slab but are arranged anew, and its energy is taken against the layer alone, as its own search arranged it, which needn't be the lowest way. What is added can squeeze the spectators into the rest of a small cell, which can cost more than on a wide face at this coverage. Only a metal atom that is added, bare or in a complex, may bond to spectators, and not if one of its ligands is their like. Any other bond to one counts as another species, and so as another step. Whether such a layer would form, or last at a process's temperature, isn't tested here.", "the_layer_alone_in_rev-vdW-DF2": {"copies_by_their_bonds": {"C to 1 Ni": 6}}, "known_errors": ["Against 9 binding energies of H, O and small molecules on Ru, Rh and Ir, derived from measurements, the mean absolute error was 0.33 eV (29% of the mean size) in rev-vdW-DF2, 0.49 (43%) in r²SCAN+rVV10, 0.33 (29%) in optB88-vdW and 0.29 (25%) in RPBE. In rev-vdW-DF2, all of them were too strong. RPBE's error is mostly that of NH₃ and two alkanes, which it binds too weakly or not at all. In rev-vdW-DF2, 7 differences between them of over 0.2 eV (0.61 on average) were 25% off, and 100% had the right sign. So rev-vdW-DF2 missed our pass mark (0.2 eV and 25%, with differences under 50% off and 85% right in sign). Trends between faces are barely tested. No measured case had a halogen, a precursor or a large ligand, or was on Mo or a compound.", "That check is of clean faces. Among spectators only two values were checked, water's binding among O on Ru and CO's barrier to burning among O on Rh (with 0.44 of a layer, against the measured 0.5), and the mean absolute error was 0.18 eV (20% of the mean size) in rev-vdW-DF2, 0.33 (37%) in r²SCAN+rVV10, 0.18 (21%) in optB88-vdW and 0.27 (30%) in RPBE. These are too few for a pass.", "A lower arrangement may exist. A fragment that is no step's reactant has seldom had such a start.", "Of 161 random states and tops on covered faces, a search twice as long from another seed found one lower by over 0.1 eV for 29 (18%), by 1.12 eV at most, and only a higher one for 25. It found one for 1 of the 2 that had none.", "In 14 random cases with no spin in the narrower cells, VASP's r²SCAN+rVV10 gave the saddles' heights over their two ends within 0.008 eV of this program's on average (1.0% of their mean size), and 0.04 eV at worst."], "search": "The learned potential PET-MAD relaxed 64 starts, and then 32 changes to the lowest. Another learned potential relaxed the lowest again. DFT relaxed 5 of the proposed structures.", "reaction": "CO2(g) → CO2*", "its_energy_eV": {"covered": {"rev-vdW-DF2": -0.25, "r²SCAN+rVV10": -0.31, "optB88-vdW": -0.35, "RPBE": 0.16, "range": "0.51 eV, 191% of their mean size (0.10 eV without RPBE)", "signs": "differ, but only by RPBE's"}, "clean": {"rev-vdW-DF2": -0.42, "r²SCAN+rVV10": -0.65, "optB88-vdW": -0.38, "RPBE": 0.21}}, "rise_from_the_clean_face_eV": {"rev-vdW-DF2": 0.17, "r²SCAN+rVV10": 0.34, "optB88-vdW": 0.03, "RPBE": -0.06, "range": "0.40 eV, 267% of their mean size (0.31 eV without RPBE)", "signs": "differ, but only by RPBE's"}, "in_rev-vdW-DF2": {"bonded": "it lies clear of the slab", "bonded_on_the_clean_face": "O to 1 Ni (×2); C to 1 Ni", "bonds_to_the_slab_Å": "none, and the nearest contact is 3.57 Å", "own_bonds_Å": {"O1–C2": 1.17, "C2–O3": 1.17}, "bader_charge_e": -0.03, "bader_charges_e": {"O1": -1.1, "C2": 2.17, "O3": -1.1}, "work_function_eV": {"the_layer_alone": 5.7, "with_it": 5.64}, "wavenumbers_cm-1": "19 37 50 52 65 612 626 1318 2333", "to_the_nearest_spectators_Å": ["O3–C(l) 3.15", "O1–C(l) 3.18", "C2–O(l) 3.38"], "structure_Å": "O1 0.00 0.00 2.65; C2 -0.79 0.86 2.64; O3 -1.58 1.72 2.62; C(l) -4.15 3.05 1.39; C(l) 1.63 -2.42 1.39; O(l) 1.59 3.25 2.88"}, "notes": ["CO2* is bound differently on the clean face (O to 1 Ni (×2); C to 1 Ni), so the two faces' values are of unlike states."], "run_times": ["a search for a fragment's layers with the learned potential PET-MAD (112 atoms): 4,357 s on 16 vCPUs (AMD EPYC).", "anneals by molecular dynamics, and relaxations with a learned potential, and not DFT (84 atoms): 110 s on one shared H100.", "relaxations with a learned potential, and not DFT, 2 runs (84 to 87 atoms): 1 to 2 s each on one shared H100.", "rev-vdW-DF2 relaxation of a slab in our DFT code, 9 runs (84 to 87 atoms): 111 to 293 s each on 16 vCPUs (AMD EPYC, Intel Xeon).", "rev-vdW-DF2 single point on a slab in our DFT code, with a search for lower electronic states, 4 runs (84 to 87 atoms): 28 to 431 s each on 16 vCPUs (AMD EPYC).", "a search for a fragment's poses with the learned potential PET-MAD (75 atoms): 418 s on 16 vCPUs (AMD EPYC).", "a search for a fragment's poses among spectators with the learned potential PET-MAD (87 atoms): 317 s on 16 vCPUs (AMD EPYC).", "r²SCAN+rVV10 single point on a slab in our DFT code, with a search for lower electronic states, 2 runs (84 to 87 atoms): 178 to 256 s each on 16 vCPUs (AMD EPYC, Intel Xeon).", "optB88-vdW single point on a slab in our DFT code, with a search for lower electronic states, 2 runs (84 to 87 atoms): 94 to 115 s each on 16 vCPUs (Intel Xeon).", "RPBE single point on a slab in our DFT code, with a search for lower electronic states, 2 runs (84 to 87 atoms): 32 to 105 s each on 16 vCPUs (AMD EPYC, Intel Xeon).", "rev-vdW-DF2 force constants of an adsorbate by finite differences in our DFT code (87 atoms): 829 s on 16 vCPUs (Intel Xeon)."]}